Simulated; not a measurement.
{"formula": "MgTa2Ir3Sb3", "space_group": "Cc", "property": "Bader charges", "method": {"name": "r²SCAN, with Bader's analysis of the density", "program": "our DFT code", "known_error": "In our tests on over 100 crystals, our DFT code's and VASP's mean charges of an element differed by 0.01 e in the median, and by about 0.3 e at most, in perchlorates, where our DFT code's match a calculation with all the electrons."}, "notes": ["Sites are numbered by element in the order of the structure's list, and are given only where an element's atoms differ by 0.05 e or more.", "A Bader charge is not an oxidation state: in a salt it's usually smaller, and in an alloy it also counts how the atoms share the space.", "Our own script averages the atoms' charges, and gives any maximum of the density on a bond between two like atoms of a non-metal or metalloid to those atoms.", "The values leave out spin–orbit coupling."], "caution": "The crystal's structure or ground state is in some doubt; see the notes after the results.", "structure": {"cell": {"a": 7.608, "b": 13.17, "c": 7.614, "beta": 109.51}, "sites": [["Mg", "4a", 0, 0.0856, 0], ["Ta", "4a", 0.0027, 0.2517, 0.5052], ["Ta", "4a", 0.0048, 0.4168, 0.0051], ["Ir", "4a", 0.3644, 0.4065, 0.1145], ["Ir", "4a", 0.3721, 0.2402, 0.6373], ["Ir", "4a", 0.3969, 0.0833, 0.1368], ["Sb", "4a", 0.2417, 0.0774, 0.7565], ["Sb", "4a", 0.2508, 0.2468, 0.2578], ["Sb", "4a", 0.2662, 0.4198, 0.7488]], "relaxed_in": "r²SCAN", "starting_structure": "a calculated one from the Open Quantum Materials Database"}, "values": {"mean_charges_e": {"Mg": 1.64, "Ta": 1.54, "Ir": -1.68, "Sb": 0.11}, "charges_of_unlike_sites_e": {"Ir1": -1.72, "Ir2": -1.67, "Ir3": -1.66, "Sb1": 0.08, "Sb2": 0.09, "Sb3": 0.16}, "mean_basin_volumes_Å3": {"Mg": 5.8, "Ta": 14.9, "Ir": 24.9, "Sb": 23.2}}, "ground_state": {"method": "r²SCAN", "program": "our DFT code", "energy_above_hull_meV_per_atom": 0, "magnetic_order": "none"}, "notes_on_the_results": {"notes": ["The remaining notes are on the crystal's structure and ground state.", "Without spin–orbit coupling, a narrow gap in r²SCAN of a compound of Sb, Te, Hg or Tl can be too wide as well as too narrow."]}, "run_times": {"this_property": ["Our DFT code, r²SCAN single point with Bader charges (18 atoms, 96 k-points): 31 s on 16 vCPUs (AMD EPYC)."]}}